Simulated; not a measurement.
{"series": "Permittivity and gap: rock-salt MgO with 2 Al for Mg in 16 formula units, made neutral, in the lowest arrangement found, stress-free", "what_changes": "what makes it neutral", "about": "These values are gathered from the members' own records, and the series may have further members that aren't given here. A pair of members is compared in the methods that have both. The methods disagree on it if two put it in opposite orders, each by more than any stated margin, and it's otherwise too close to tell if one is within that margin. Signs are counted likewise. A percentage is null where the mean size is within the margin. Agreement between methods doesn't show that they're right.", "quantities": [{"quantity": "1000 over the mean static permittivity", "methods_and_checks": ["DFT in VASP at 0 K, in small ordered cells, from structures that the learned potential PET-MAD proposed. Each functional has its own relaxations. Of the checks against measurements that bear on such cells, r²SCAN+rVV10 passed 2 and missed 1, as the members' records say. It missed the check of changes with doping and alloying. A doped cell is one arrangement in one shape of cell, either of which can decide the sign of a change. Measured films of about Mg₁₃Be₃O₁₆ have a permittivity of 18 (Lee and others), nearly twice MgO's, which this method misses: r²SCAN+rVV10 gives about 9.6, against MgO's 9.5."], "members": [{"member": "1 Mg vacancy", "r²SCAN+rVV10": 70.2, "PBEsol": 65.0, "LDA": 81.3}, {"member": "2 Li for Mg", "r²SCAN+rVV10": 80.0, "PBEsol": 74.3, "LDA": 83.2}, {"member": "2 N for O", "r²SCAN+rVV10": 83.2, "PBEsol": 77.5, "LDA": 84.9}], "agreement": {"margin": 0.7, "all methods": {"on_each_member's_sign": {"agree": 3, "disagree": 0}, "on_each_pair's_order": {"agree": 3, "disagree": 0}}, "PBEsol against r²SCAN+rVV10": {"on_each_member's_sign": {"agree": 3, "disagree": 0}, "on_each_pair's_order": {"agree": 3, "disagree": 0}, "mean_difference": -5.53, "mean_absolute_difference_as_percent_of_the_mean_size": 7.1, "mean_absolute_difference_in_changes_between_members_as_percent_of_their_mean_size": 3.8}, "LDA against r²SCAN+rVV10": {"on_each_member's_sign": {"agree": 3, "disagree": 0}, "on_each_pair's_order": {"agree": 3, "disagree": 0}, "mean_difference": 5.33, "mean_absolute_difference_as_percent_of_the_mean_size": 6.9, "mean_absolute_difference_in_changes_between_members_as_percent_of_their_mean_size": 72.3}}}, {"quantity": "the permittivity between fields of ±1 MV/cm along the most polarisable axis", "methods_and_checks": ["DFT in VASP at 0 K, in small ordered cells, from structures that the learned potential PET-MAD proposed. Each functional has its own relaxations. For such cells it has no check against measurements. A doped cell is one arrangement in one shape of cell, either of which can decide the sign of a change."], "members": [{"member": "1 Mg vacancy", "r²SCAN+rVV10": 22.8, "PBEsol": 24.6, "LDA": 17.7}, {"member": "2 Li for Mg", "r²SCAN+rVV10": 15.8, "PBEsol": 17.1, "LDA": 14.0}, {"member": "2 N for O", "r²SCAN+rVV10": 12.2, "PBEsol": 13.0, "LDA": 11.9}], "agreement": {"margin": 0.5, "all methods": {"on_each_member's_sign": {"agree": 3, "disagree": 0}, "on_each_pair's_order": {"agree": 3, "disagree": 0}}, "PBEsol against r²SCAN+rVV10": {"on_each_member's_sign": {"agree": 3, "disagree": 0}, "on_each_pair's_order": {"agree": 3, "disagree": 0}, "mean_difference": 1.3, "mean_absolute_difference_as_percent_of_the_mean_size": 7.7, "mean_absolute_difference_in_changes_between_members_as_percent_of_their_mean_size": 9.4}, "LDA against r²SCAN+rVV10": {"on_each_member's_sign": {"agree": 3, "disagree": 0}, "on_each_pair's_order": {"agree": 3, "disagree": 0}, "mean_difference": -2.4, "mean_absolute_difference_as_percent_of_the_mean_size": 14.2, "mean_absolute_difference_in_changes_between_members_as_percent_of_their_mean_size": 45.3}}}, {"quantity": "the gap, in eV", "methods_and_checks": ["DFT in VASP at 0 K, in small ordered cells, from structures that the learned potential PET-MAD proposed. Each functional has its own relaxations, but for the hybrids and any G₀W₀, which are on the r²SCAN+rVV10 structures. Of the checks against measurements that bear on such cells, HSE06 passed 1 and missed none, as the members' records say. A doped cell is one arrangement in one shape of cell, either of which can decide the sign of a change."], "members": [{"member": "1 Mg vacancy", "r²SCAN+rVV10": 5.81, "PBEsol": 4.74, "LDA": 5.11, "HSE06": 6.75, "dielectric-dependent hybrid": 8.22}, {"member": "2 Li for Mg", "r²SCAN+rVV10": 6.05, "PBEsol": 4.95, "LDA": 5.35, "HSE06": 6.99, "dielectric-dependent hybrid": 8.44}, {"member": "2 N for O", "r²SCAN+rVV10": 4.47, "PBEsol": 3.53, "LDA": 3.85, "HSE06": 5.27, "dielectric-dependent hybrid": 6.43}], "agreement": {"margin": 0.02, "all methods": {"on_each_member's_sign": {"agree": 3, "disagree": 0}, "on_each_pair's_order": {"agree": 3, "disagree": 0}}, "PBEsol against r²SCAN+rVV10": {"on_each_member's_sign": {"agree": 3, "disagree": 0}, "on_each_pair's_order": {"agree": 3, "disagree": 0}, "mean_difference": -1.04, "mean_absolute_difference_as_percent_of_the_mean_size": 19.0, "mean_absolute_difference_in_changes_between_members_as_percent_of_their_mean_size": 10.1}, "LDA against r²SCAN+rVV10": {"on_each_member's_sign": {"agree": 3, "disagree": 0}, "on_each_pair's_order": {"agree": 3, "disagree": 0}, "mean_difference": -0.673, "mean_absolute_difference_as_percent_of_the_mean_size": 12.4, "mean_absolute_difference_in_changes_between_members_as_percent_of_their_mean_size": 5.1}, "HSE06 against r²SCAN+rVV10": {"on_each_member's_sign": {"agree": 3, "disagree": 0}, "on_each_pair's_order": {"agree": 3, "disagree": 0}, "mean_difference": 0.893, "mean_absolute_difference_as_percent_of_the_mean_size": 16.4, "mean_absolute_difference_in_changes_between_members_as_percent_of_their_mean_size": 8.9}, "dielectric-dependent hybrid against r²SCAN+rVV10": {"on_each_member's_sign": {"agree": 3, "disagree": 0}, "on_each_pair's_order": {"agree": 3, "disagree": 0}, "mean_difference": 2.25, "mean_absolute_difference_as_percent_of_the_mean_size": 41.4, "mean_absolute_difference_in_changes_between_members_as_percent_of_their_mean_size": 28.5}}}]}